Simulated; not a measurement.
{"formula": "Ti5NiPd4", "space_group": "P4/mmm", "property": "magnetic ground state among collinear orders", "method": {"name": "r²SCAN", "program": "dft", "known_error": "On metals of V to Ni other than oxides and halides in our tests, it told rightly whether a magnet has a net moment or is an antiferromagnet in 82 of 96, made strong magnets' net moments 14% too large on average, and gave moments to 13 of 22 that have no magnetic order. Its competing phases and elements may have used any of our builds. Put on one zero, their energies agreed within 0.13 meV per atom in nine of ten, but about one magnetic run in fifty ended in another state."}, "notes": ["The moments are spins alone, and a site's is that within a sphere whose radius is about 0.4 of its atom's shortest bond.", "A label such as Ti1 counts that element's sites, in the structure's order.", "The polarisation is averaged over about 0.1 eV.", "Moments that are too large can reverse the polarisation's sign, as they do in iron.", "In our tests r²SCAN made most magnetic metals' net moments too large, a few by over half. A weak moment can be several times too large, and even a large one may not be real."], "caution": "Some of these results are doubtful; see the notes after them.", "values": {"magnetic_order": "ferrimagnetic", "kind_of_order_is_decided_in_this_method": false, "net_moment_μB_per_formula_unit": 0.86, "magnetisation_T": 0.067, "site_moments_μB": {"Ti1": 0.65, "Ti2": -0.66, "Ti3": 0.54, "Ni": 0.34}, "spin_polarisation_at_fermi_level_percent": 7, "list_of_orders": [{"order": "the ground state's order (spins opposed in none of the Ti3–Ti3 pairs at 3.34 Å, all of the Ti1–Ti2 pairs at 3.85 Å and all of the Ti2–Ti3 pairs at 3.86 Å)", "energy_meV_per_magnetic_atom": -6.2}, {"order": "spins opposed in all of the Ti3–Ti3 pairs at 3.34 Å, all of the Ti1–Ti2 pairs at 3.85 Å and all of the Ti2–Ti3 pairs at 3.86 Å (no moment on Ni)", "energy_meV_per_magnetic_atom": -5.4}, {"order": "spins opposed in all of the Ti3–Ti3 pairs at 3.34 Å, all of the Ti1–Ti2 pairs at 3.85 Å and half of the Ti2–Ti3 pairs at 3.86 Å (no moment on Ni)", "energy_meV_per_magnetic_atom": -5.1}, {"order": "parallel spins", "energy_meV_per_magnetic_atom": 0}]}, "structure": {"cell": {"a": 2.828, "c": 18.769}, "sites": [["Ti", "1a", 0, 0, 0], ["Ti", "2g", 0, 0, 0.2054], ["Ti", "2g", 0, 0, 0.4111], ["Ni", "1d", 0.5, 0.5, 0.5], ["Pd", "2h", 0.5, 0.5, 0.1029], ["Pd", "2h", 0.5, 0.5, 0.3081]], "relaxed_in": "r²SCAN", "starting_structure": "a calculated one from the Alexandria database"}, "ground_state": {"method": "r²SCAN", "program": "dft", "energy_above_hull_meV_per_atom": 26}, "notes_on_the_results": {"notes": ["By their coarse meshes of k-points, the list's energies can be several meV off.", "The magnetic order is undecided, since the lowest states are too close to rank with confidence. One of them has opposed spins and no net moment, and the values are for another. Spins are parallel out to 3.34 Å, and opposed in all of the Ti1–Ti2 pairs at 3.85 Å and in all of the Ti2–Ti3 pairs at 3.86 Å.", "This is the lowest state found from 35 collinear starts. The list's distances and energies, per Ti or Ni atom, are from rougher runs with fewer k-points, on the structure relaxed from parallel spins. With the full k-points, and relaxed only where that promised a gain, this state lies 6.7 meV per Ti or Ni atom below parallel spins. Relaxing this order promised next to no gain, so its structure is the one to which the parallel start relaxed. The list leaves out further states, from −4.8 up."]}}